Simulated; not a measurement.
{"series": "Wet etching by peracetic acid, as an oxidant, with 3 further water molecules: Ge–SiH₃, with OH or SiH₃ on the centre", "what_changes": "the number of SiH₃ groups on the centre", "about": "These values are gathered from the members' own records, and the series may have further members that aren't given here. A pair of members is compared in the methods that have both. The methods disagree on it if two put it in opposite orders, each by more than any stated margin, and it's otherwise too close to tell if one is within that margin. Signs are counted likewise. A percentage is null where the mean size is within the margin. Agreement between methods doesn't show that they're right.", "quantities": [{"quantity": "the free-energy barrier at 25 °C, in kJ/mol, as the largest rise from the separate reactants, their complex or an intermediate", "methods_and_checks": ["Each cluster is a free molecule, whose name gives the bond that breaks after a dash, or as atoms 1 and 2 of its SMILES, and one step's rate isn't a film's etch rate. The functionals' values are def2-TZVPD single points by PySCF 2.15.1, in SMD water unless another continuum is named, on B3LYP-D4's structures, which a learned potential proposed, and with B3LYP-D4's vibrations. Any CCSD(T) is Psi4 1.11's DLPNO, with MP2's correction to the basis limit and ωB97M-V's solvation. The separate reactants are the cluster alone, and the etchant with its waters, each at 1 mol/L but for water, which is pure. Every method's barrier is along the path whose top is the lowest found by ωB97M-V, though it may start from a minimum beside that path, and every method's highest free energy is on that same path, which needn't be the lowest by the other methods. These calculations missed their check against measurements. ωB97M-V's barriers are 13 kJ/mol (17%) off on average for molecules in water, and order 49 of 53 clearly different pairs rightly, but its differences are about as far off as the measured ones are large. Against films' etch rates it's 27 kJ/mol (30%) off for Si, Ge and their compounds, and 44 (54%) too low for metals' oxides. It orders only 24 of 35 clear pairs of films rightly, and wrongly makes nitride faster than silica in dilute HF, and Ge slower than Si in H₂O₂.", "In our oxidations by peroxides, ωB97M-V is on average 14 kJ/mol (about 12% of the barrier) above CCSD(T) at 100 highest saddles whose O–O is over 1.7 Å, by up to 49, but on average level with it at 292 shorter ones. So a barrier with a long O–O is probably too high, and its choice between two mechanisms with unlike O–O lengths is unreliable.", "The products' complex is the lowest oxidised form that was found, which may lie further steps beyond the last saddle."], "members": [{"member": "Ge(OH)₃–SiH₃", "note": "Oxidation in several steps.", "ωB97M-V": 66.6, "PBE0-D3(BJ)": 60.5, "r²SCAN-D4": 49.4, "LC-ωPBE-D3(BJ)": 77.4, "ωB97M-V in C-PCM": 73.3}, {"member": "Ge(SiH₃)(OH)₂–SiH₃", "note": "Oxidation in several steps.", "ωB97M-V": 74.3, "PBE0-D3(BJ)": 73.5, "r²SCAN-D4": 67.0, "LC-ωPBE-D3(BJ)": 87.8, "ωB97M-V in C-PCM": 79.2}, {"member": "Ge(SiH₃)₂(OH)–SiH₃", "note": "Oxidation in several steps. Its record lists a doubt.", "ωB97M-V": 72.3, "PBE0-D3(BJ)": 69.4, "r²SCAN-D4": 66.7, "LC-ωPBE-D3(BJ)": 88.9, "ωB97M-V in C-PCM": 79.9}], "agreement": {"margin": 4.0, "all methods": {"on_each_member's_sign": {"agree": 3, "disagree": 0}, "on_each_pair's_order": {"agree": 2, "disagree": 0, "too_close_to_tell": 1}}, "PBE0-D3(BJ) against ωB97M-V": {"on_each_member's_sign": {"agree": 3, "disagree": 0}, "on_each_pair's_order": {"agree": 2, "disagree": 0, "too_close_to_tell": 1}, "mean_difference": -3.27, "mean_absolute_difference_as_percent_of_the_mean_size": 4.6, "mean_absolute_difference_in_changes_between_members_as_percent_of_their_mean_size": 68.8}, "r²SCAN-D4 against ωB97M-V": {"on_each_member's_sign": {"agree": 3, "disagree": 0}, "on_each_pair's_order": {"agree": 2, "disagree": 0, "too_close_to_tell": 1}, "mean_difference": -10.0, "mean_absolute_difference_as_percent_of_the_mean_size": 14.1, "mean_absolute_difference_in_changes_between_members_as_percent_of_their_mean_size": 150.6}, "LC-ωPBE-D3(BJ) against ωB97M-V": {"on_each_member's_sign": {"agree": 3, "disagree": 0}, "on_each_pair's_order": {"agree": 2, "disagree": 0, "too_close_to_tell": 1}, "mean_difference": 13.6, "mean_absolute_difference_as_percent_of_the_mean_size": 19.2, "mean_absolute_difference_in_changes_between_members_as_percent_of_their_mean_size": 75.3}, "ωB97M-V in C-PCM against ωB97M-V": {"on_each_member's_sign": {"agree": 3, "disagree": 0}, "on_each_pair's_order": {"agree": 2, "disagree": 0, "too_close_to_tell": 1}, "mean_difference": 6.4, "mean_absolute_difference_as_percent_of_the_mean_size": 9.0, "mean_absolute_difference_in_changes_between_members_as_percent_of_their_mean_size": 35.1}}}, {"quantity": "the path's highest free energy above the separate reactants at 25 °C, in kJ/mol", "methods_and_checks": ["Each cluster is a free molecule, whose name gives the bond that breaks after a dash, or as atoms 1 and 2 of its SMILES, and one step's rate isn't a film's etch rate. The functionals' values are def2-TZVPD single points by PySCF 2.15.1, in SMD water unless another continuum is named, on B3LYP-D4's structures, which a learned potential proposed, and with B3LYP-D4's vibrations. Any CCSD(T) is Psi4 1.11's DLPNO, with MP2's correction to the basis limit and ωB97M-V's solvation. The separate reactants are the cluster alone, and the etchant with its waters, each at 1 mol/L but for water, which is pure. Every method's barrier is along the path whose top is the lowest found by ωB97M-V, though it may start from a minimum beside that path, and every method's highest free energy is on that same path, which needn't be the lowest by the other methods. These calculations missed their check against measurements. ωB97M-V's barriers are 13 kJ/mol (17%) off on average for molecules in water, and order 49 of 53 clearly different pairs rightly, but its differences are about as far off as the measured ones are large. Against films' etch rates it's 27 kJ/mol (30%) off for Si, Ge and their compounds, and 44 (54%) too low for metals' oxides. It orders only 24 of 35 clear pairs of films rightly, and wrongly makes nitride faster than silica in dilute HF, and Ge slower than Si in H₂O₂.", "In our oxidations by peroxides, ωB97M-V is on average 14 kJ/mol (about 12% of the barrier) above CCSD(T) at 100 highest saddles whose O–O is over 1.7 Å, by up to 49, but on average level with it at 292 shorter ones. So a barrier with a long O–O is probably too high, and its choice between two mechanisms with unlike O–O lengths is unreliable.", "The products' complex is the lowest oxidised form that was found, which may lie further steps beyond the last saddle."], "members": [{"member": "Ge(OH)₃–SiH₃", "ωB97M-V": 66.6, "PBE0-D3(BJ)": 60.5, "r²SCAN-D4": 49.4, "LC-ωPBE-D3(BJ)": 77.4, "ωB97M-V in C-PCM": 73.3}, {"member": "Ge(SiH₃)(OH)₂–SiH₃", "ωB97M-V": 74.3, "PBE0-D3(BJ)": 73.5, "r²SCAN-D4": 67.0, "LC-ωPBE-D3(BJ)": 87.8, "ωB97M-V in C-PCM": 79.2}, {"member": "Ge(SiH₃)₂(OH)–SiH₃", "ωB97M-V": 72.3, "PBE0-D3(BJ)": 69.4, "r²SCAN-D4": 66.7, "LC-ωPBE-D3(BJ)": 88.9, "ωB97M-V in C-PCM": 79.9}], "agreement": {"margin": 4.0, "all methods": {"on_each_member's_sign": {"agree": 3, "disagree": 0}, "on_each_pair's_order": {"agree": 2, "disagree": 0, "too_close_to_tell": 1}}, "PBE0-D3(BJ) against ωB97M-V": {"on_each_member's_sign": {"agree": 3, "disagree": 0}, "on_each_pair's_order": {"agree": 2, "disagree": 0, "too_close_to_tell": 1}, "mean_difference": -3.27, "mean_absolute_difference_as_percent_of_the_mean_size": 4.6, "mean_absolute_difference_in_changes_between_members_as_percent_of_their_mean_size": 68.8}, "r²SCAN-D4 against ωB97M-V": {"on_each_member's_sign": {"agree": 3, "disagree": 0}, "on_each_pair's_order": {"agree": 2, "disagree": 0, "too_close_to_tell": 1}, "mean_difference": -10.0, "mean_absolute_difference_as_percent_of_the_mean_size": 14.1, "mean_absolute_difference_in_changes_between_members_as_percent_of_their_mean_size": 150.6}, "LC-ωPBE-D3(BJ) against ωB97M-V": {"on_each_member's_sign": {"agree": 3, "disagree": 0}, "on_each_pair's_order": {"agree": 2, "disagree": 0, "too_close_to_tell": 1}, "mean_difference": 13.6, "mean_absolute_difference_as_percent_of_the_mean_size": 19.2, "mean_absolute_difference_in_changes_between_members_as_percent_of_their_mean_size": 75.3}, "ωB97M-V in C-PCM against ωB97M-V": {"on_each_member's_sign": {"agree": 3, "disagree": 0}, "on_each_pair's_order": {"agree": 2, "disagree": 0, "too_close_to_tell": 1}, "mean_difference": 6.4, "mean_absolute_difference_as_percent_of_the_mean_size": 9.0, "mean_absolute_difference_in_changes_between_members_as_percent_of_their_mean_size": 35.1}}}, {"quantity": "the free energy of the whole reaction with the neutral reagent, between separate molecules with no explicit water at 25 °C, in kJ/mol", "methods_and_checks": ["Each cluster is a free molecule, whose name gives the bond that breaks after a dash, or as atoms 1 and 2 of its SMILES, and one step's rate isn't a film's etch rate. The functionals' values are def2-TZVPD single points by PySCF 2.15.1, in SMD water unless another continuum is named, on B3LYP-D4's structures, which a learned potential proposed, and with B3LYP-D4's vibrations. Any CCSD(T) is Psi4 1.11's DLPNO, with MP2's correction to the basis limit and ωB97M-V's solvation. The separate reactants are the cluster alone, and the etchant with its waters, each at 1 mol/L but for water, which is pure.", "Against eight measured equilibria, ωB97M-V's net reactions are 28 kJ/mol (109%) too favourable for the four in which HF replaces a borate's OH, and 6 (47%) off on average for the rest."], "members": [{"member": "Ge(OH)₃–SiH₃", "ωB97M-V": -448.2, "PBE0-D3(BJ)": -426.0, "r²SCAN-D4": -430.7, "LC-ωPBE-D3(BJ)": -445.7, "CCSD(T)": -455.0, "ωB97M-V in C-PCM": -449.2}, {"member": "Ge(SiH₃)(OH)₂–SiH₃", "ωB97M-V": -459.9, "PBE0-D3(BJ)": -435.8, "r²SCAN-D4": -442.7, "LC-ωPBE-D3(BJ)": -454.0, "CCSD(T)": -465.9, "ωB97M-V in C-PCM": -458.5}, {"member": "Ge(SiH₃)₂(OH)–SiH₃", "ωB97M-V": -444.1, "PBE0-D3(BJ)": -418.7, "r²SCAN-D4": -424.5, "LC-ωPBE-D3(BJ)": -437.4, "CCSD(T)": -447.5, "ωB97M-V in C-PCM": -442.3}], "agreement": {"margin": 4.0, "all methods": {"on_each_member's_sign": {"agree": 3, "disagree": 0}, "on_each_pair's_order": {"agree": 3, "disagree": 0}}, "PBE0-D3(BJ) against ωB97M-V": {"on_each_member's_sign": {"agree": 3, "disagree": 0}, "on_each_pair's_order": {"agree": 3, "disagree": 0}, "mean_difference": 23.9, "mean_absolute_difference_as_percent_of_the_mean_size": 5.3, "mean_absolute_difference_in_changes_between_members_as_percent_of_their_mean_size": 20.3}, "r²SCAN-D4 against ωB97M-V": {"on_each_member's_sign": {"agree": 3, "disagree": 0}, "on_each_pair's_order": {"agree": 3, "disagree": 0}, "mean_difference": 18.1, "mean_absolute_difference_as_percent_of_the_mean_size": 4.0, "mean_absolute_difference_in_changes_between_members_as_percent_of_their_mean_size": 15.2}, "LC-ωPBE-D3(BJ) against ωB97M-V": {"on_each_member's_sign": {"agree": 3, "disagree": 0}, "on_each_pair's_order": {"agree": 3, "disagree": 0}, "mean_difference": 5.03, "mean_absolute_difference_as_percent_of_the_mean_size": 1.1, "mean_absolute_difference_in_changes_between_members_as_percent_of_their_mean_size": 26.6}, "CCSD(T) against ωB97M-V": {"on_each_member's_sign": {"agree": 3, "disagree": 0}, "on_each_pair's_order": {"agree": 3, "disagree": 0}, "mean_difference": -5.4, "mean_absolute_difference_as_percent_of_the_mean_size": 1.2, "mean_absolute_difference_in_changes_between_members_as_percent_of_their_mean_size": 21.5}, "ωB97M-V in C-PCM against ωB97M-V": {"on_each_member's_sign": {"agree": 3, "disagree": 0}, "on_each_pair's_order": {"agree": 3, "disagree": 0}, "mean_difference": 0.733, "mean_absolute_difference_as_percent_of_the_mean_size": 0.3, "mean_absolute_difference_in_changes_between_members_as_percent_of_their_mean_size": 17.7}}}]}